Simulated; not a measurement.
{"formula": "Ga4VO8", "space_group": "C2/m", "property": "magnetic ground state among collinear orders", "method": {"name": "r²SCAN+U (U = 1 eV on V)", "program": "dft", "known_error": "On oxides and halides with a U in our tests, it told rightly whether a magnet has a net moment or is an antiferromagnet in 158 of 184, missed measured ordered moments by 0.3 μB on average, and gave an order to 10 of 11 that really have none."}, "notes": ["The moments are spins alone, and a site's is that within a sphere whose radius is about 0.4 of its atom's shortest bond.", "A label such as O2 counts that element's sites, in the structure's order.", "A U can give moments to a compound with one d electron that really has none, as it does the metal SrVO₃, and VO₂, whose ions really pair."], "caution": "Some of these results are doubtful; see the notes after them.", "structure": {"cell": {"a": 12.226, "b": 3.028, "c": 9.444, "beta": 125.07}, "sites": [["Ga", "4i", 0.24, 0, 0.6359], ["Ga", "4i", 0.4603, 0, 0.282], ["V", "2a", 0, 0, 0], ["O", "4i", 0.1094, 0, 0.6906], ["O", "4i", 0.1638, 0, 0.2164], ["O", "4i", 0.3551, 0, 0.5418], ["O", "4i", 0.4429, 0, 0.0769]], "relaxed_in": "r²SCAN+U (U = 1 eV on V)", "starting_structure": "a calculated one, made by putting other elements into a structure from the Materials Project or the Crystallography Open Database and relaxing it with the learned potential PET-OMat"}, "values": {"magnetic_order": "ferromagnetic", "kind_of_order_is_decided_in_this_method": false, "net_moment_μB_per_formula_unit": 1.0, "magnetisation_T": 0.081, "site_moments_μB": {"V": 0.82, "O2": -0.03}, "list_of_orders": [{"order": "parallel spins", "energy_meV_per_magnetic_atom": 0}, {"order": "spins opposed in none of the V–V pairs at 3.03 Å, none at 6.30 Å and all at 7.91 Å", "energy_meV_per_magnetic_atom": 0.0}, {"order": "spins opposed in none of the V–V pairs at 3.03 Å, all at 6.30 Å and none at 7.91 Å", "energy_meV_per_magnetic_atom": 0.0}, {"order": "spins opposed in none of the V–V pairs at 3.03 Å, all at 6.30 Å and all at 7.91 Å", "energy_meV_per_magnetic_atom": 0.1}, {"order": "spins opposed in all of the V–V pairs at 3.03 Å, half at 6.30 Å and half at 7.91 Å", "energy_meV_per_magnetic_atom": 10.0}]}, "ground_state": {"method": "r²SCAN+U", "program": "dft", "energy_above_hull_meV_per_atom": 0}, "notes_on_the_results": {"notes": ["By their coarse meshes of k-points, the list's energies can be several meV off.", "The magnetic order is undecided, since the lowest states are too close to rank with confidence. One of them has opposed spins and no net moment, and the values are for another.", "This is the lowest state found from nine collinear starts. The list's distances and energies, per V, are from rougher runs with fewer k-points, on the structure relaxed from parallel spins. With the full k-points, and relaxed only where that promised a gain, the best other state lies within 0.1 meV per V of it. The list leaves out further states, from +3.4 up.", "The electrons with a U may settle in several states, and this is the lowest that a search found in this cell."]}}